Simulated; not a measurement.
{"formula": "Cu2Zn8Al", "space_group": "C2/m", "property": "plasma frequency and Fermi velocity", "method": {"name": "r²SCAN", "program": "The DFT code and BoltzTraP2 26.3.1", "known_error": "In our tests on 28 metals, its plasma frequencies missed the measured ones by 13% in the median and were mostly too high, most of all in the magnets Fe and FeSn, at 1.7 and 2.6 times the measured."}, "notes": ["The sums over the Fermi surface are at 300 K, without spin–orbit coupling. The plasma frequency is Drude's, unscreened. All electrons are taken to have one mean free path λ, which isn't calculated. Correlations that make electrons heavier are left out."], "caution": "Some of these results are doubtful; see the notes after them.", "values": {"plasma_frequency_eV": 8.44, "rms_fermi_velocity_1e5_m_per_s": 11.8, "resistivity_times_mean_free_path_1e-16_ohm_m2": 8.65, "lowest_plasma_frequency_eV": 6.51, "highest_plasma_frequency_eV": 9.33, "resistivity_times_mean_free_path_along_best_axis_1e-16_ohm_m2": 7.09, "resistivity_times_mean_free_path_along_worst_axis_1e-16_ohm_m2": 13.8}, "structure": {"cell": {"a": 13.408, "b": 3.762, "c": 6.152, "beta": 102.99}, "sites": [["Cu", "4i", 0.2736, 0, 0.3595], ["Zn", "4i", 0.0977, 0, 0.4678], ["Zn", "4i", 0.1829, 0, 0.9141], ["Zn", "4i", 0.3571, 0, 0.7958], ["Zn", "4i", 0.4545, 0, 0.2742], ["Al", "2a", 0, 0, 0]], "relaxed_in": "r²SCAN", "starting_structure": "a calculated one from the Alexandria database"}, "ground_state": {"method": "r²SCAN", "program": "dft", "energy_above_hull_meV_per_atom": 79, "magnetic_order": "none"}, "notes_on_the_results": {"notes": ["The plasma frequency is 9.33 eV at 10° from the normal to the ab plane, 9.18 along b and 6.51 at 10° from a, with a root mean square of 8.44. On their own k-mesh, these sums have 0.27 states per eV and atom at the Fermi level.", "The resistivity times λ is 7.09 × 10⁻¹⁶ Ω m² at 11° from the normal to the ab plane, 7.50 along b and 13.8 at 11° from a, with a harmonic mean of 8.65.", "A check of the slopes at some points suggests that the interpolation makes the plasma frequency about 3% too low."]}, "run_times": {"this_property": ["r²SCAN single point with band energies, 14 runs (11 atoms, 288 k-points): from 12 s (bands at 148 k-points) to 74 s (bands at 1,535 k-points) on 16 vCPUs, summing to 6.5 min.", "BoltzTraP2, band interpolation and Boltzmann transport, 4 runs (11 atoms, 7 bands): from 10 s (148 irreducible k-points) to 40 s (2,799 irreducible k-points) on 4 vCPUs (AMD EPYC), summing to 73 s.", "BoltzTraP2, band interpolation and Boltzmann transport (11 atoms, 7 bands, 7,676 irreducible k-points): 2.4 min on 32 vCPUs (AMD EPYC).", "Together these used 3.1 vCPU-hours."]}}